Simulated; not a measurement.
{"material": "amorphous SiO₂/largely crystalline HfO₂ with an oxide layer of 75% Tb and 25% Mg", "family": "dipole layers between amorphous silica and largely crystalline hafnia", "design": {"dopant": "Tb", "codopant": "Mg", "share": 25}, "added_cations_1e14_per_cm2": {"Mg": 1.81, "Tb": 5.44}, "method": "Learned potentials made this structure. NEP89 quenched the two films, and PET-MAD relaxed them, and then, with every mass set to 25 u, melted the middle of the stack at 5000 K, held it at 3200 K for 4.5 ps, cooled it to 1400 K in 9 ps and then to 100 K, and relaxed it. r²SCAN in our DFT code at 500 eV (PAW, Γ point, dipole correction) then relaxed it for up to 12 steps, towards 0.12 eV/Å. Atoms tagged 0 stayed where the potentials put them, and those tagged 2 moved as one body. The undoped stacks' and crystalline oxides' values were calculated beforehand in our DFT code, with the same PAW files. A threshold shift is the vacuum step of a blank, which is the same stack with a layer of HfO₂, less this stack's. The learned potential is poor for open 4f shells, so it melted Y in place of Tb, and only the DFT relaxation tells the two apart. There Tb is trivalent, with its 4f electrons held in the core, so their levels are left out of the gap.", "check_against_measurements": "This method missed its check: for six elements, differences between mean shifts were 0.32 V off, where 0.25 was allowed and predicting no change gives 0.44. That supports a large change's direction, and not its size. The other quantities are unchecked. No measured shift was compared for Tb.", "limits": "There is no silicon channel, gate metal or fixed charge, and the layer was put at the interface by hand. The potentials have no explicit long-range electrostatics. PET-MAD's energies favour large dipoles more than r²SCAN's do, so it probably exaggerates differences between layers. The slab's free faces can set its gap. The melt's height is fixed by an assumed volume for each oxide, which the added thickness mostly repeats.", "note": "This is one small glass. Its step scatters from glass to glass by 0.6 to 1.2 V, depending on the layer, so only the mean of many is a prediction. A state's shares are as our DFT code divides it among the atoms, and another division would give other shares.", "caution": "Some of these results are doubtful; see the notes after them.", "zero_of_the_shifts": "The blank only adds HfO₂ to HfO₂, which should shift nothing, yet its vacuum step lies 0.26 ± 0.05 V from that of the stack with no layer, for an unknown cause. So the zero of these shifts is unsure by about that much, and those from the blank were mostly more negative than the measured ones.", "threshold_shift_of_all_cells_V": {"mean": -0.389, "standard_error": 0.071, "cells": 128, "mean_from_the_stack_with_no_layer": -0.124}, "r2SCAN": {"vacuum_step_hafnia_less_silica_eV": -1.518, "slab_gap_eV": 4.099, "highest_filled_state_shares": {"Si": 0.01, "O": 0.93, "Hf": 0.0, "Mg": 0.0, "Tb": 0.06}, "lowest_empty_state_shares": {"Si": 0.01, "O": 0.55, "Hf": 0.39, "Mg": 0.01, "Tb": 0.04}, "threshold_shift_V": -0.399, "largest_force_left_eV_per_angstrom": 0.05, "dopants": {"Mg": {"effective_coordination_number": 4.4, "oxygen_bond_angstrom": 2.083, "share_of_its_oxygens_on_Si": 0.22, "share_of_its_oxygens_on_Hf": 1.0}, "Tb": {"effective_coordination_number": 4.94, "oxygen_bond_angstrom": 2.246, "share_of_its_oxygens_on_Si": 0.43, "share_of_its_oxygens_on_Hf": 0.52}}, "Si_O_Si_bridges": 42, "oxygens_on_one_Si": 13, "O_O_bonds": 0}, "structure_from_the_learned_potentials": {"cell_angstrom": [10.5, 10.5, 29.0], "elements": "Si Si O O Si O Si O O O O O Si O O O Si O O O O Si O O Si O O O O O Si O O O O O O Si O O Si O O O Si O O O O O O Si O Si O O O Si O Si Si O Si Si Si Si Si O Si O Si O O O O Hf O Hf O O Hf O O Hf Hf Hf O Hf Hf O Hf O O O O O O O O Hf Hf O O O Hf Hf O Hf O O O O O Hf O O Hf Hf O O O Hf O O O O O Hf O O O Hf Hf O O O O Hf Hf Hf O O O O Mg O Mg O O O O Tb O O O O Tb Tb O Tb O Tb Tb", "tags": "1110110010101001010011110011100110001110111001110010000001111010000001102221222211111211211112222121222122122211211222111121112111222122112121211111111111111111111", "positions_angstrom": [[3.008, 1.972, 13.744], [0.195, 8.41, 10.896], [9.493, 7.81, 9.979], [8.092, 8.083, 7.787], [0.237, 2.954, 9.102], [8.694, 8.238, 12.961], [3.524, 4.917, 7.813], [3.116, 3.634, 6.868], [1.253, 9.344, 10.115], [4.098, 6.416, 5.321], [3.938, 5.512, 11.936], [0.769, 2.7, 5.892], [4.021, 4.624, 13.313], [2.774, 8.664, 6.291], [2.64, 6.227, 7.454], [7.617, 1.468, 9.742], [5.498, 5.743, 5.953], [0.488, 4.406, 9.696], [1.29, 6.825, 5.365], [4.812, 10.078, 5.885], [5.17, 9.991, 10.272], [4.614, 5.752, 10.43], [0.813, 7.172, 11.724], [3.011, 1.04, 10.513], [6.309, 0.128, 6.079], [5.06, 5.32, 7.46], [6.702, 8.238, 11.258], [4.622, 1.535, 13.82], [3.538, 4.916, 9.482], [6.863, 2.955, 7.522], [2.055, 2.389, 6.848], [5.051, 1.846, 9.113], [3.562, 5.289, 14.672], [10.346, 6.828, 7.706], [1.585, 2.335, 8.406], [8.13, 5.674, 8.8], [2.473, 2.24, 15.233], [8.879, 10.028, 13.021], [7.349, 10.111, 13.828], [6.619, 6.899, 5.897], [7.857, 2.067, 11.219], [0.005, 1.865, 10.291], [8.068, 6.055, 11.687], [3.594, 10.123, 8.32], [2.75, 7.057, 6.06], [8.268, 3.64, 10.829], [6.063, 5.08, 10.335], [10.262, 9.662, 11.968], [6.418, 1.572, 5.32], [9.166, 7.465, 5.465], [6.44, 2.22, 12.022], [3.431, 10.082, 6.714], [10.021, 4.987, 5.955], [7.791, 7.989, 6.18], [2.642, 0.963, 6.35], [6.151, 4.342, 5.346], [6.517, 0.387, 7.664], [5.12, 8.63, 11.115], [1.958, 0.894, 13.097], [4.18, 0.525, 9.543], [5.965, 2.452, 13.53], [9.66, 3.036, 7.875], [7.697, 5.101, 10.37], [9.029, 7.041, 8.626], [10.364, 6.546, 6.095], [6.956, 3.012, 5.889], [6.589, 1.735, 8.55], [8.534, 3.008, 5.493], [9.867, 3.431, 6.3], [8.686, 1.01, 12.138], [7.391, 7.384, 12.429], [7.341, 9.453, 5.626], [5.927, 7.424, 23.674], [8.319, 9.173, 21.667], [3.119, 0.424, 23.622], [5.604, 3.434, 18.57], [5.598, 2.174, 21.863], [9.736, 0.42, 22.152], [5.926, 0.424, 23.674], [3.069, 9.175, 21.665], [2.23, 8.133, 16.51], [9.71, 10.476, 14.409], [7.135, 4.126, 19.504], [2.82, 2.171, 19.553], [1.231, 0.57, 11.124], [7.07, 9.173, 23.252], [1.59, 7.916, 18.785], [7.931, 0.742, 15.458], [4.485, 7.424, 22.147], [8.54, 6.084, 15.058], [2.909, 9.181, 19.586], [2.454, 6.056, 17.294], [9.27, 0.351, 19.86], [5.598, 5.673, 21.862], [3.069, 2.175, 21.665], [0.677, 0.421, 23.678], [3.069, 5.677, 21.665], [0.599, 4.754, 13.053], [8.367, 3.925, 23.626], [8.442, 5.633, 19.544], [1.822, 5.671, 23.252], [5.926, 3.925, 23.676], [0.347, 9.172, 21.864], [4.29, 3.658, 20.009], [7.072, 5.673, 23.253], [1.822, 2.172, 23.252], [0.664, 7.361, 15.513], [7.071, 2.173, 23.253], [0.677, 3.922, 23.68], [3.117, 3.924, 23.62], [7.023, 7.254, 19.896], [4.257, 7.602, 19.883], [8.318, 2.175, 21.668], [5.674, 7.562, 18.365], [3.898, 9.209, 17.816], [3.118, 7.424, 23.624], [9.734, 7.422, 22.153], [4.486, 3.925, 22.148], [1.932, 3.784, 18.657], [6.482, 9.367, 18.648], [7.384, 6.319, 17.657], [1.412, 5.774, 18.933], [0.346, 5.672, 21.866], [9.172, 9.041, 17.848], [6.349, 7.095, 13.635], [9.565, 7.415, 20.074], [0.346, 2.172, 21.867], [5.259, 0.351, 17.948], [3.023, 9.132, 15.04], [4.005, 2.062, 17.856], [0.678, 7.422, 23.677], [1.823, 9.17, 23.251], [9.734, 3.921, 22.153], [9.25, 1.267, 16.934], [8.368, 7.424, 23.627], [8.368, 0.422, 23.625], [7.127, 2.352, 14.655], [8.227, 8.911, 19.661], [4.486, 0.425, 22.149], [10.378, 0.133, 18.055], [5.597, 9.175, 21.862], [4.204, 0.426, 19.941], [8.318, 5.676, 21.667], [6.641, 1.7, 18.567], [8.298, 2.37, 19.708], [5.163, 4.449, 16.939], [1.291, 10.486, 14.823], [6.146, 0.077, 16.165], [1.13, 9.849, 16.711], [5.539, 4.061, 13.63], [5.383, 7.513, 16.315], [3.04, 4.034, 16.472], [4.416, 8.844, 12.514], [9.602, 3.978, 20.084], [1.621, 0.514, 19.243], [10.142, 5.705, 18.156], [10.22, 6.485, 13.659], [1.584, 5.11, 11.317], [3.092, 3.349, 12.828], [6.405, 5.76, 15.476], [4.516, 7.342, 10.229], [9.324, 7.111, 16.737], [5.193, 9.017, 14.495]]}, "structure_after_r2SCAN": {"cell_angstrom": [10.5, 10.5, 29.0], "elements": "Si Si O O Si O Si O O O O O Si O O O Si O O O O Si O O Si O O O O O Si O O O O O O Si O O Si O O O Si O O O O O O Si O Si O O O Si O Si Si O Si Si Si Si Si O Si O Si O O O O Hf O Hf O O Hf O O Hf Hf Hf O Hf Hf O Hf O O O O O O O O Hf Hf O O O Hf Hf O Hf O O O O O Hf O O Hf Hf O O O Hf O O O O O Hf O O O Hf Hf O O O O Hf Hf Hf O O O O Mg O Mg O O O O Tb O O O O Tb Tb O Tb O Tb Tb", "tags": "1110110010101001010011110011100110001110111001110010000001111010000001102221222211111211211112222121222122122211211222111121112111222122112121211111111111111111111", "positions_angstrom": [[2.941, 1.939, 13.589], [0.207, 8.353, 10.882], [9.472, 7.789, 9.988], [8.092, 8.083, 7.787], [0.237, 2.962, 9.087], [8.643, 8.212, 12.878], [3.524, 4.917, 7.813], [3.116, 3.634, 6.868], [1.248, 9.273, 10.062], [4.098, 6.416, 5.321], [3.979, 5.515, 11.863], [0.769, 2.7, 5.892], [4.0, 4.582, 13.201], [2.774, 8.664, 6.291], [2.64, 6.227, 7.454], [7.649, 1.452, 9.701], [5.498, 5.743, 5.953], [0.478, 4.428, 9.642], [1.29, 6.825, 5.365], [4.812, 10.078, 5.885], [5.211, 9.971, 10.209], [4.638, 5.71, 10.355], [0.8, 7.087, 11.682], [3.015, 1.008, 10.496], [6.309, 0.128, 6.079], [5.06, 5.32, 7.46], [6.673, 8.154, 11.148], [4.547, 1.482, 13.671], [3.548, 4.844, 9.46], [6.863, 2.955, 7.522], [2.055, 2.389, 6.848], [5.06, 1.851, 9.128], [3.488, 5.257, 14.53], [10.346, 6.828, 7.706], [1.585, 2.335, 8.406], [8.13, 5.674, 8.8], [2.384, 2.21, 15.061], [8.834, 9.974, 12.948], [7.269, 10.068, 13.698], [6.619, 6.899, 5.897], [7.879, 2.036, 11.181], [-0.001, 1.872, 10.269], [8.068, 6.012, 11.678], [3.594, 10.123, 8.32], [2.75, 7.057, 6.06], [8.284, 3.615, 10.814], [6.08, 5.024, 10.306], [10.28, 9.602, 11.949], [6.418, 1.572, 5.32], [9.166, 7.465, 5.465], [6.444, 2.17, 11.953], [3.431, 10.082, 6.714], [10.021, 4.987, 5.955], [7.791, 7.989, 6.18], [2.642, 0.963, 6.35], [6.151, 4.342, 5.346], [6.517, 0.387, 7.664], [5.1, 8.563, 10.967], [1.89, 0.858, 12.968], [4.198, 0.518, 9.533], [5.908, 2.389, 13.439], [9.66, 3.036, 7.875], [7.709, 5.068, 10.344], [9.029, 7.041, 8.626], [10.364, 6.546, 6.095], [6.956, 3.012, 5.889], [6.589, 1.735, 8.55], [8.534, 3.008, 5.493], [9.867, 3.431, 6.3], [8.69, 0.95, 12.069], [7.346, 7.356, 12.359], [7.341, 9.453, 5.626], [5.605, 7.363, 23.406], [7.997, 9.112, 21.398], [2.797, 0.362, 23.353], [5.369, 3.328, 18.384], [5.276, 2.113, 21.595], [9.414, 0.359, 21.884], [5.604, 0.363, 23.406], [2.748, 9.114, 21.396], [2.088, 8.056, 16.293], [9.606, 10.416, 14.36], [6.898, 4.068, 19.243], [2.548, 2.12, 19.302], [1.212, 0.519, 11.026], [6.748, 9.112, 22.983], [1.28, 7.882, 18.562], [7.79, 0.636, 15.375], [4.163, 7.363, 21.879], [8.41, 5.996, 14.92], [2.605, 9.148, 19.337], [2.338, 6.036, 17.175], [9.015, 0.263, 19.628], [5.276, 5.612, 21.594], [2.747, 2.114, 21.397], [0.355, 0.359, 23.409], [2.747, 5.616, 21.397], [0.529, 4.566, 12.934], [8.045, 3.864, 23.358], [8.198, 5.577, 19.265], [1.5, 5.61, 22.984], [5.604, 3.864, 23.408], [0.025, 9.111, 21.596], [4.013, 3.608, 19.767], [6.75, 5.612, 22.984], [1.5, 2.11, 22.984], [0.556, 7.206, 15.306], [6.749, 2.112, 22.984], [0.355, 3.861, 23.412], [2.795, 3.862, 23.352], [6.728, 7.172, 19.654], [3.925, 7.53, 19.643], [7.997, 2.114, 21.4], [5.375, 7.456, 18.167], [3.616, 9.157, 17.58], [2.797, 7.363, 23.355], [9.412, 7.36, 21.884], [4.164, 3.864, 21.88], [1.684, 3.739, 18.432], [6.132, 9.282, 18.472], [7.213, 6.299, 17.425], [1.225, 5.738, 18.761], [0.025, 5.61, 21.597], [8.778, 9.1, 17.523], [6.27, 7.079, 13.528], [9.256, 7.393, 19.784], [0.024, 2.111, 21.599], [4.995, 0.28, 17.71], [2.843, 9.097, 14.831], [3.758, 2.011, 17.62], [0.356, 7.36, 23.409], [1.501, 9.109, 22.983], [9.412, 3.86, 21.885], [9.099, 1.328, 16.806], [8.046, 7.363, 23.358], [8.046, 0.361, 23.356], [7.018, 2.268, 14.606], [7.911, 8.872, 19.39], [4.164, 0.364, 21.881], [10.14, 0.067, 17.834], [5.275, 9.113, 21.593], [3.913, 0.372, 19.692], [7.997, 5.614, 21.399], [6.4, 1.587, 18.353], [8.082, 2.299, 19.422], [4.982, 4.412, 16.805], [1.173, 10.419, 14.651], [5.961, -0.019, 15.984], [0.892, 9.715, 16.514], [5.493, 3.999, 13.547], [5.128, 7.444, 16.121], [2.861, 3.997, 16.314], [4.312, 8.736, 12.323], [9.339, 3.908, 19.82], [1.353, 0.465, 19.003], [9.976, 5.659, 17.953], [10.072, 6.289, 13.506], [1.62, 5.043, 11.277], [3.07, 3.321, 12.672], [6.273, 5.694, 15.351], [4.538, 7.283, 10.051], [9.212, 7.12, 16.542], [5.042, 8.956, 14.33]]}, "notes_on_the_results": {"known_limit": "Where our DFT code holds a lanthanide's 4f shell in the core, it uses pslibrary's PAW files with an added f projector. That projector was set by agreement with VASP, so a repeat in VASP isn't wholly independent. "}, "run_times": ["melt and quench of 2 cells with the learned potential PET-MAD, 64 runs (163 atoms): 2,876 to 5,284 s each on 4 vCPUs (AMD EPYC, Intel Xeon).", "r²SCAN relaxation in our DFT code, 128 runs (163 atoms): 132 to 1,214 s each on 16 vCPUs (AMD EPYC, Intel Xeon).", "HSE06 single point in our DFT code, 4 runs (163 atoms): 536 to 1,090 s each on 16 vCPUs (AMD EPYC, Intel Xeon)."]}